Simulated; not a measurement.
{"formula": "CsPb2Cl5", "space_group": "I4/mcm", "property": "Seebeck coefficient against doping and temperature", "of": {"carriers": "electrons"}, "method": {"name": "Boltzmann equation at a constant relaxation time, on r²SCAN's bands with spin–orbit coupling and without rVV10", "program": "The DFT code and BoltzTraP2 26.3.1", "known_error": "In our only tests with gaps over 1 eV in r²SCAN, on three oxides and TiCoSb, whose gaps reach 2.2 eV, it fell short of all 14 measured coefficients, typically by a third."}, "notes": ["BoltzTraP2 interpolated the bands from 108 k-points that symmetry leaves distinct, and misses further points near the edges by about 2 meV.", "Each mass is that of one parabolic band with as many electrons and the same conductivity or Seebeck coefficient.", "While one sign of carrier conducts, the coefficient depends on how the relaxation time changes with energy, and not on its length. The second set of values has scattering in proportion to the density of states, which in doped crystals missed measurements by more, nearly always falling short, and sometimes had the wrong sign.", "The highest power factor is sought among the dopings of 10¹⁷ to 10²¹ per cm³ that give the coefficient the carriers' own sign, and leave the Fermi level within 0.5 eV of the gap.", "Doping only moves the Fermi level in the static crystal's bands, which is crude at 10²¹ per cm³. Phonon drag and polarons are left out, and whether the crystal can be so doped or so heated isn't calculated.", "The remaining notes are on the crystal's structure and ground state.", "Without spin–orbit coupling, the gap in r²SCAN+rVV10 of a halide of Tl or Pb is typically about 10% too narrow.", "With spin–orbit coupling a gap in r²SCAN+rVV10 is usually too narrow, so it needn't be nearer the real one than the gap without."], "caution": "Some of these results are doubtful; see the notes after them.", "values": {"net_doping_per_cm3": [1e+18, 1e+19, 1e+20, 1e+21], "seebeck_coefficient_microvolt_per_K": {"300 K": [-552, -354, -164, -63], "600 K": [-648, -450, -257, -108], "900 K": [-708, -510, -314, -136]}, "seebeck_coefficient_with_scattering_by_density_of_states_microvolt_per_K": {"300 K": [-506, -310, -125, 19], "600 K": [-586, -388, -193, -25], "900 K": [-641, -443, -246, -67]}, "seebeck_coefficient_by_axis_microvolt_per_K": {"a": {"300 K": [-552, -355, -164, -63], "600 K": [-648, -450, -257, -108], "900 K": [-708, -510, -314, -136]}, "c": {"300 K": [-480, -282, -84, -39], "600 K": [-568, -371, -179, -135], "900 K": [-715, -518, -335, -266]}}, "conductivity_over_relaxation_time_1e18_per_ohm_m_s": {"300 K": [0.026, 0.26, 2.4, 14], "600 K": [0.019, 0.19, 1.8, 12], "900 K": [0.013, 0.13, 1.3, 9.9]}, "conductivity_over_relaxation_time_by_axis_1e18_per_ohm_m_s": {"a": {"300 K": [0.039, 0.39, 3.6, 20], "600 K": [0.028, 0.28, 2.6, 18], "900 K": [0.02, 0.2, 1.9, 15]}, "c": {"300 K": [0.00062, 0.0059, 0.039, 0.04], "600 K": [0.00023, 0.0023, 0.018, 0.057], "900 K": [0.00013, 0.0013, 0.012, 0.083]}}, "fermi_level_above_the_conduction_band_bottom_eV": {"300 K": [-0.11, -0.05, 0.03, 0.17], "600 K": [-0.27, -0.15, -0.03, 0.14], "900 K": [-0.48, -0.3, -0.11, 0.1]}, "conductivity_mass_in_electron_masses": {"300 K": [1.1, 1.1, 1.2, 2.1], "600 K": [1.5, 1.5, 1.6, 2.3], "900 K": [2.1, 2.1, 2.2, 2.8]}, "seebeck_mass_in_electron_masses": {"300 K": [1.6, 1.6, 1.5, 2.1], "600 K": [1.6, 1.7, 1.7, 2.0], "900 K": [1.8, 1.8, 1.8, 1.8]}, "highest_power_factor_over_relaxation_time_1e10_W_per_m_K2_s": {"300 K": 6.5, "600 K": 15, "900 K": 20}, "doping_at_that_power_factor_per_cm3": {"300 K": 9e+19, "600 K": 5e+20, "900 K": 6e+20}, "seebeck_coefficient_at_that_power_factor_microvolt_per_K": {"300 K": -170, "600 K": -146, "900 K": -175}, "gap_of_these_bands_eV": 3.48}, "structure": {"cell": {"a": 8.083, "c": 14.506}, "sites": [["Cs", "4a", 0, 0, 0.25], ["Pb", "8h", 0.1651, 0.6651, 0], ["Cl", "4c", 0, 0, 0], ["Cl", "16l", 0.1537, 0.6537, 0.3725]], "relaxed_in": "r²SCAN+rVV10", "starting_structure": "a measured one from the Crystallography Open Database"}, "ground_state": {"method": "r²SCAN+rVV10", "program": "dft", "energy_above_hull_meV_per_atom": 0, "magnetic_order": "none"}, "notes_on_the_results": {"notes": ["The bands have a gap of 3.48 eV, against a gap of 4.24 eV without spin–orbit coupling.", "Within 0.3 eV of their bottom, the conduction bands have minima at the zone-boundary point k = (0, 0, 1) (one valley), at Γ (one valley, 0.20 eV higher) and at the zone-boundary point k = (0.5, 0.5, 0.5) (one valley, 0.22 eV higher). Here k is in the reciprocal axes of the conventional cell. Valleys with a barrier of under 15 meV between them count as one.", "The values without an axis are for grains of all orientations side by side. It can conduct under 5% as well along c as it does at best, so the coefficient there is of little use."]}, "run_times": {"this_property": ["r²SCAN single point, 2 runs (16 atoms): 12 s (3×3×3 k-mesh) and 17 s (5×5×5 k-mesh) on 4 vCPUs (AMD EPYC).", "r²SCAN single point with band energies, 2 runs (16 atoms, 3×3×3 k-mesh): 8 s (bands at 37 k-points) and 11 s (bands at 42 k-points) on 16 vCPUs (AMD EPYC).", "r²SCAN single point with band energies (16 atoms, 3×3×3 k-mesh, bands at 25 k-points): 19 s on 4 vCPUs (AMD EPYC).", "r²SCAN+SOC single point with band energies, 3 runs (16 atoms, 3×3×3 k-mesh): from 21 s (bands at 18 k-points) to 2.2 min (bands at 110 k-points) on 16 vCPUs (Intel Xeon), summing to 3.1 min.", "BoltzTraP2, band interpolation and Boltzmann transport (16 atoms, 20 bands, 108 irreducible k-points): 3 s on 4 vCPUs (AMD EPYC).", "BoltzTraP2, band interpolation and search for valleys (16 atoms, 20 bands, 108 irreducible k-points): 2 s on 4 vCPUs (AMD EPYC).", "Together these used 58 vCPU-minutes."]}}